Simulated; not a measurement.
{"formula": "Ca2AgGa3", "space_group": "Cm", "property": "Bader charges", "method": {"name": "r²SCAN, with Bader's analysis of the density", "program": "our DFT code", "known_error": "In our tests on over 100 crystals, our DFT code's and VASP's mean charges of an element differed by 0.01 e in the median, and by about 0.3 e at most, in perchlorates, where our DFT code's match a calculation with all the electrons."}, "notes": ["Sites are numbered by element in the order of the structure's list, and are given only where an element's atoms differ by 0.05 e or more.", "A Bader charge is not an oxidation state: in a salt it's usually smaller, and in an alloy it also counts how the atoms share the space.", "Our own script averages the atoms' charges, and gives any maximum of the density on a bond between two like atoms of a non-metal or metalloid to those atoms.", "Electrons between the atoms, as in an electride, count as an atom's unless the density has a maximum there."], "values": {"mean_charges_e": {"Ca": 1.37, "Ag": -0.89, "Ga": -0.61}, "charges_of_unlike_sites_e": {"Ga1": -0.69, "Ga2": -0.53, "Ga3": -0.62}, "mean_basin_volumes_Å3": {"Ca": 14.4, "Ag": 26.6, "Ga": 24.4}}, "structure": {"cell": {"a": 10.704, "b": 4.453, "c": 7.309, "beta": 132.42}, "sites": [["Ca", "2a", 0, 0, 0], ["Ca", "2a", 0.0876, 0, 0.5919], ["Ag", "2a", 0.381, 0, 0.5842], ["Ga", "2a", 0.3844, 0, 0.1866], ["Ga", "2a", 0.7048, 0, 0.4001], ["Ga", "2a", 0.7108, 0, 0.0249]], "relaxed_in": "r²SCAN", "starting_structure": "a calculated one from the Alexandria database"}, "ground_state": {"method": "r²SCAN", "program": "our DFT code", "energy_above_hull_meV_per_atom": 10, "magnetic_order": "none"}, "repeats": [{"of": "Bader's analysis", "report": ["The program critic2 divided VASP's r²SCAN density of our DFT code's structure among the atoms by Bader's method.", "Bader charges, in e, as each element's mean: Ca +1.36, Ag −0.89 and Ga −0.61.", "Where an element's atoms differ, their charges by site are: Ga1 −0.68, Ga2 −0.52 and Ga3 −0.62."]}], "run_times": {"this_property": ["Our DFT code, r²SCAN single point with Bader charges (6 atoms, 756 k-points): 47 s on 4 vCPUs (AMD EPYC)."]}}